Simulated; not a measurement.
{"formula": "Zr3Cu6Ga5", "space_group": "Immm", "property": "relaxed structure and formation energy", "method": {"name": "r²SCAN", "program": "dft", "known_error": "On alloys and other crystals with few anions or none in our tests, it missed measured formation enthalpies by 0.05 eV per atom and volumes by 1.5% on average. Its competing phases and elements may have used any of our builds. Put on one zero, their energies agreed within 0.13 meV per atom in nine of ten, but about one magnetic run in fifty ended in another state."}, "notes": ["A learned potential took the relaxation's first steps, and DFT finished it. No distortion of lower symmetry was looked for, except any that an order of spins or orbitals brings, so the crystal may be unstable against one.", "The hull is built from a list of measured and predicted phases of these elements, in the same method. Most of those were relaxed by a learned potential and then loosely by DFT, which in a few left the potential's cell as it was.", "In our tests the cohesive energies of 22 transition metals missed by 0.4 eV per atom on average, and a compound carries its elements' errors in proportion.", "The states at the Fermi level are averaged over about 0.1 eV.", "A label such as Zr1 counts that element's sites, in the structure's order.", "The formation energy is relative to ω-Zr (lower in r²SCAN than its usual form), fcc Cu and α-Ga.", "Our list of phases has no other structure of this formula, so none was compared."], "values": {"formation_energy_eV_per_atom": -0.4, "energy_above_hull_meV_per_atom": 8, "cohesive_energy_eV_per_atom": 4.3, "band_gap_eV": 0.0, "states_at_fermi_level_per_eV_per_atom": 0.37, "unenhanced_sommerfeld_coefficient_mJ_per_K2_per_mol_of_atoms": 0.88, "density_g_per_cm3": 7.93, "volume_Å3_per_atom": 15.01, "magnetic_order": "none", "dimensions_of_bonding": 3, "is_polar": false, "nearest_neighbours_Å": {"Cu–Ga": 2.38, "Zr–Cu": 2.86}, "neighbours": {"Zr1": "4 Cu at 2.93 Å, 8 Ga at 3.03 Å and 2 Zr at 3.57 Å [4 more Cu at 3.43 Å]", "Zr2": "8 Cu (2 at 2.86, 4 at 2.89 and 2 at 3.14 Å), 8 Ga (4 at 2.90, 2 at 3.12 and 2 at 3.17 Å) and 1 Zr at 3.57 Å", "Cu1": "4 Ga (2 at 2.44 and 2 at 2.58 Å), 4 Cu at 2.61 Å and 2 Zr at 2.86 Å", "Cu2": "4 Ga (2 at 2.38, 1 at 2.50 and 1 at 2.54 Å), 2 Cu at 2.61 Å and 4 Zr (2 at 2.89, 1 at 2.93 and 1 at 3.14 Å)", "Ga1": "8 Cu (4 at 2.50 and 4 at 2.58 Å) and 4 Zr at 3.12 Å", "Ga2": "4 Cu (2 at 2.38, 1 at 2.44 and 1 at 2.54 Å), 1 Ga at 2.46 Å and 5 Zr (2 at 2.90, 2 at 3.03 and 1 at 3.17 Å)"}, "lowest_mixture_of_other_formulas": [{"formula": "Zr3Cu4Ga4", "space_group": "Immm", "share_of_atoms": 0.758, "formation_energy_eV_per_atom": -0.483, "structure_is_from": "Alexandria"}, {"formula": "Cu3Ga", "space_group": "P6_3/mmc", "share_of_atoms": 0.143, "formation_energy_eV_per_atom": -0.105, "structure_is_from": "the Materials Project"}, {"formula": "ZrCu6Ga6", "space_group": "Immm", "share_of_atoms": 0.1, "formation_energy_eV_per_atom": -0.271, "structure_is_from": "Alexandria"}], "energy_above_that_mixture_meV_per_atom": 8}, "structure": {"cell": {"a": 4.048, "b": 8.731, "c": 11.89}, "sites": [["Zr", "2a", 0, 0, 0], ["Zr", "4i", 0, 0, 0.3005], ["Cu", "4h", 0, 0.1825, 0.5], ["Cu", "8l", 0, 0.2806, 0.1356], ["Ga", "2d", 0.5, 0, 0.5], ["Ga", "8l", 0, 0.3594, 0.3409]], "relaxed_in": "r²SCAN", "before_relaxation": {"source": "a guess, made by putting other elements into another crystal's structure, and relaxing or resizing it with learned potentials", "space_group": "Immm", "cell": {"a": 4.088, "b": 8.772, "c": 11.73}, "sites": [["Zr", "2a", 0, 0, 0], ["Zr", "4i", 0, 0, 0.2989], ["Cu", "4h", 0, 0.1816, 0.5], ["Cu", "8l", 0, 0.2805, 0.1341], ["Ga", "2d", 0.5, 0, 0.5], ["Ga", "8l", 0, 0.3585, 0.3416]]}}, "notes_on_the_results": {"notes": ["The relaxed crystal is itself among the listed phases, one built by analogy with a form of Sc₃Cu₆Ga₅.", "No lower state came from starting with parallel or opposed spins."]}, "run_times": {"relaxation_and_ground_state": ["The learned potential PET-MAD, first guess at the structure, which DFT may not use (14 atoms): 14 s on 4 vCPUs (Intel Xeon).", "r²SCAN single point, 8 runs (14 atoms): from 19 s (48 k-points, spin-polarised) to 61 s (160 k-points, spin-polarised, light settings) on 4 vCPUs (Intel Xeon), summing to 4.5 min.", "r²SCAN single point, 5 runs: from 18 s (14 atoms, 432 k-points) to 43 s (28 atoms, 96 k-points, spin-polarised, light settings) on 16 vCPUs (Intel Xeon), summing to 2.8 min.", "r²SCAN relaxation (14 atoms, 288 k-points, 5 steps): 27 s on 16 vCPUs (Intel Xeon).", "r²SCAN single point with band energies (14 atoms, 288 k-points, bands at 193 k-points): 32 s on 16 vCPUs (Intel Xeon).", "Together these used 80 vCPU-minutes."]}}